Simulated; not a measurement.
{"formula": "BaAuS6", "space_group": "P-1", "property": "phonon spectrum", "method": {"name": "harmonic phonons by finite displacements in r²SCAN+rVV10", "program": "The DFT code for the forces and phonopy 4.13 for the interpolation, with our own scripts for the force constants and sums", "known_error": "In our tests on crystals that r²SCAN makes magnetic metals, the highest optical frequency at Γ, without any longitudinal shift, was typically 4% from the measured one and at worst 19% (12 crystals), but it gave a stable ferromagnet (hcp Co) a large imaginary mode in two programs."}, "notes": ["The force constants are from frozen waves at 8 distinct wavevectors, on a superlattice that is at least 11 Å across. The softest waves were calculated again with more k-points.", "The electrons are smeared by 0.15 eV, which weakens any anomaly that comes from the Fermi surface.", "The sums over the modes are given whether or not the crystal survives to each temperature, and leave out anharmonicity, thermal expansion, the electrons' part and the spins' part.", "The k-points can move a metal's low modes far: in our tests a denser mesh raised one by half in one metal, and made a large imaginary one real in another.", "The spectrum is that of this magnetic state, and weak moments that the real metal lacks could hide an instability.", "An instability that the Fermi surface causes between the calculated wavevectors could be missed, as could a weak one to a uniform strain.", "The Debye temperature is that of a Debye spectrum with the same mean frequency, and can lie far from the usual one, which rests on the sound waves.", "The dispersion's lines are in the reciprocal axes of the conventional cell, and run from Γ up to the wave that doubles the primitive cell. A point with * is interpolated, which is least sure for the lowest branches, and can make a real mode imaginary.", "Wavevectors q are in the reciprocal axes of the conventional cell.", "The values leave out spin–orbit coupling.", "The remaining notes are on the crystal's structure and ground state.", "r²SCAN+rVV10 can choose the wrong magnetic order, or give one to a crystal that really has none."], "caution": "Some of these results are doubtful; see the notes after them.", "structure": {"cell": {"a": 5.642, "b": 6.022, "c": 6.286, "alpha": 108.86, "beta": 104.1, "gamma": 92.04}, "sites": [["Ba", "1a", 0, 0, 0], ["Au", "1e", 0.5, 0.5, 0], ["S", "2i", 0.1504, 0.561, 0.1517], ["S", "2i", 0.2813, 0.1584, 0.6624], ["S", "2i", 0.4134, 0.8661, 0.7003]], "relaxed_in": "r²SCAN+rVV10", "starting_structure": "a calculated one from the Alexandria database"}, "values": {"has_imaginary_modes": false, "highest_frequency_cm-1": 560, "optical_frequencies_at_gamma_cm-1": [53, 60, 74, 102, 106, 131, 152, 153, 169, 171, 173, 180, 190, 213, 248, 276, 292, 313, 435, 532, 560], "frequencies_at_zone_boundary_cm-1": {"q = (0, 0, 1/2)": [18, 26, 52, 59, 67, 77, 95, 110, 123, 139, 151, 154, 167, 174, 185, 195, 214, 248, 280, 293, 313, 433, 541, 549], "q = (1/2, 0, 1/2)": [27, 48, 51, 60, 66, 101, 106, 112, 114, 130, 138, 156, 161, 169, 188, 190, 224, 246, 273, 287, 330, 444, 540, 549], "q = (1/2, 1/2, 1/2)": [27, 53, 64, 71, 82, 103, 110, 115, 127, 137, 139, 143, 168, 170, 180, 191, 213, 239, 282, 286, 329, 442, 544, 544], "q = (0, 1/2, 1/2)": [30, 39, 42, 58, 70, 91, 116, 126, 128, 129, 146, 160, 168, 175, 182, 188, 205, 250, 275, 292, 313, 435, 543, 545], "q = (1/2, 0, 0)": [30, 50, 50, 64, 77, 96, 104, 109, 118, 132, 138, 160, 168, 172, 173, 193, 223, 239, 282, 286, 328, 442, 536, 552], "q = (0, 1/2, 0)": [31, 45, 48, 55, 58, 89, 117, 120, 129, 144, 144, 152, 160, 182, 188, 195, 205, 251, 279, 293, 313, 433, 531, 560], "q = (1/2, 1/2, 0)": [33, 55, 63, 77, 90, 102, 109, 113, 118, 130, 139, 149, 153, 173, 188, 189, 214, 246, 272, 288, 330, 444, 531, 556]}, "dispersion_cm-1": {"(ζ, 0, 0)": {"ζ = 0": [0, 0, 0, 53, 60, 74, 102, 106, 131, 152, 153, 169, 171, 173, 180, 190, 213, 248, 276, 292, 313, 435, 532, 560], "ζ = 1/8*": [13, 18, 34, 53, 66, 73, 101, 106, 129, 147, 156, 162, 171, 173, 181, 191, 215, 247, 276, 291, 315, 436, 532, 559], "ζ = 1/4*": [26, 31, 54, 59, 69, 81, 99, 107, 126, 141, 145, 161, 170, 171, 179, 192, 218, 243, 278, 290, 321, 439, 533, 556], "ζ = 3/8*": [32, 39, 58, 60, 75, 97, 98, 107, 126, 128, 142, 161, 169, 170, 175, 193, 221, 240, 281, 288, 326, 441, 535, 553], "ζ = 1/2": [30, 50, 50, 64, 77, 96, 104, 109, 118, 132, 138, 160, 168, 172, 173, 193, 223, 239, 282, 286, 328, 442, 536, 552]}, "(0, ζ, 0)": {"ζ = 0": [0, 0, 0, 53, 60, 74, 102, 106, 131, 152, 153, 169, 171, 173, 180, 190, 213, 248, 276, 292, 313, 435, 532, 560], "ζ = 1/8*": [13, 15, 27, 53, 60, 77, 99, 109, 132, 149, 153, 166, 169, 176, 182, 191, 212, 249, 276, 292, 313, 435, 531, 560], "ζ = 1/4*": [23, 27, 47, 53, 59, 82, 101, 112, 133, 145, 149, 160, 166, 179, 185, 192, 210, 249, 278, 292, 313, 434, 531, 560], "ζ = 3/8*": [30, 38, 54, 54, 56, 86, 111, 117, 131, 144, 146, 154, 162, 182, 187, 194, 207, 250, 279, 293, 313, 433, 531, 560], "ζ = 1/2": [31, 45, 48, 55, 58, 89, 117, 120, 129, 144, 144, 152, 160, 182, 188, 195, 205, 251, 279, 293, 313, 433, 531, 560]}, "(0, 0, ζ)": {"ζ = 0": [0, 0, 0, 53, 60, 74, 102, 106, 131, 152, 153, 169, 171, 173, 180, 190, 213, 248, 276, 292, 313, 435, 532, 560], "ζ = 1/8*": [10, 12, 21, 53, 62, 74, 100, 108, 131, 148, 155, 161, 168, 178, 182, 191, 213, 248, 276, 292, 313, 435, 533, 559], "ζ = 1/4*": [17, 21, 37, 55, 65, 74, 97, 110, 130, 145, 150, 156, 164, 180, 184, 193, 214, 248, 278, 292, 313, 434, 535, 555], "ζ = 3/8*": [19, 25, 48, 58, 66, 75, 95, 110, 126, 141, 149, 157, 163, 178, 185, 194, 214, 248, 279, 293, 313, 433, 539, 552], "ζ = 1/2": [18, 26, 52, 59, 67, 77, 95, 110, 123, 139, 151, 154, 167, 174, 185, 195, 214, 248, 280, 293, 313, 433, 541, 549]}}, "density_of_states": {"bin_width_cm-1": 40, "percent_of_modes": [6, 15, 13, 16, 17, 4, 7, 7, 2, 0, 3, 2, 0, 8, 0]}, "mean_frequency_cm-1": 196, "mean_frequency_by_element_cm-1": {"Ba": 77, "Au": 100, "S": 233}, "debye_temperature_of_the_mean_frequency_K": 377, "widest_gap_cm-1": 103, "branch_groups": [{"branches": 16, "range_cm-1": [0, 195], "kinetic_energy_percent": {"S": 65, "Ba": 19, "Au": 17}}, {"branches": 1, "range_cm-1": [205, 224], "kinetic_energy_percent": {"S": 98}}, {"branches": 1, "range_cm-1": [239, 251], "kinetic_energy_percent": {"S": 99}}, {"branches": 2, "range_cm-1": [272, 293], "kinetic_energy_percent": {"S": 89, "Au": 11}}, {"branches": 1, "range_cm-1": [313, 330], "kinetic_energy_percent": {"S": 93}}, {"branches": 1, "range_cm-1": [433, 444], "kinetic_energy_percent": {"S": 100}}, {"branches": 2, "range_cm-1": [530, 560], "kinetic_energy_percent": {"S": 100}}], "zero_point_energy_meV_per_atom": 36.5, "vibrational_free_energy_meV_per_atom": {"50 K": 36, "100 K": 31, "200 K": 10, "298 K": -20, "600 K": -155, "1000 K": -393}, "vibrational_entropy_J_per_K_mol_atoms": {"50 K": 5.2, "100 K": 13.1, "200 K": 25.5, "298 K": 34.1, "600 K": 50.6, "1000 K": 63.1}, "isochoric_heat_capacity_J_per_K_mol_atoms": {"50 K": 8.0, "100 K": 14.9, "200 K": 20.5, "298 K": 22.6, "600 K": 24.3, "1000 K": 24.7}, "isochoric_specific_heat_at_298_K_J_per_g_K": 0.343, "mean_on_site_force_constant_N_per_m": {"Ba": 63, "Au": 182, "S": 140}, "rms_displacement_along_one_axis_at_298_K_Å": {"Ba": 0.148, "Au": 0.113, "S": 0.132}, "rms_displacement_along_one_axis_at_0_K_Å": {"Ba": 0.046, "Au": 0.036, "S": 0.058}, "rms_displacement_by_axis_at_298_K_Å": {"Ba": {"a": 0.125, "b": 0.11, "c": 0.178}, "Au": {"a": 0.093, "b": 0.112, "c": 0.137}, "S": {"a": 0.127, "b": 0.132, "c": 0.145}}}, "ground_state": {"method": "r²SCAN+rVV10", "program": "dft", "energy_above_hull_meV_per_atom": 97, "magnetic_order": "antiferromagnetic"}, "notes_on_the_results": {"notes": ["The zone's boundary is listed only where a wave doubles the cell. The softest mode there has 44% of its kinetic energy on Au, 30% on S and 26% on Ba, and moves the atoms mostly along b.", "The displacements are rough, since they rest on long waves that slide layers, chains or molecules past one another.", "It's calculated as a metal, without LO–TO splitting, so if the real crystal has a gap, the top of each band of modes may be too low.", "The forces are those of its calculated antiferromagnetic order at 0 K.", "The remaining notes are on the crystal's structure and ground state.", "Only some starts reach its moments, and DFT often gives such a metal moments that the real one lacks, so this one's may not be real.", "In r²SCAN+rVV10, a gap as narrow as this crystal's is often half the real one, or less."]}, "run_times": {"this_property": ["r²SCAN+rVV10 single point, 164 runs (spin-polarised): from 31 s (16 atoms, 256 k-points) to 8.8 min (32 atoms, 288 k-points) on 16 vCPUs, summing to 7.8 h.", "phonopy, phonon spectrum and thermal properties from given force constants (8 atoms): 2 s on 4 vCPUs (AMD EPYC).", "phonopy, phonon density of states from given force constants (8 atoms): 1 s on 4 vCPUs (AMD EPYC).", "phonopy, phonon dispersion from given force constants (8 atoms): 1 s on 4 vCPUs (AMD EPYC).", "Together these used 126 vCPU-hours."]}}